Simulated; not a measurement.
{"formula": "La4MgIn", "space_group": "C2/m", "property": "relaxed structure and formation energy", "method": {"name": "r²SCAN", "program": "dft", "known_error": "On alloys and other crystals with few anions or none in our tests, it missed measured formation enthalpies by 0.05 eV per atom and volumes by 1.5% on average. Its competing phases and elements may have used any of our builds. Put on one zero, their energies agreed within 0.13 meV per atom in nine of ten, but about one magnetic run in fifty ended in another state."}, "notes": ["A learned potential took the relaxation's first steps, and DFT finished it. No distortion of lower symmetry was looked for, except any that an order of spins or orbitals brings, so the crystal may be unstable against one.", "The hull is built from a list of measured and predicted phases of these elements, in the same method. Most of those were relaxed by a learned potential and then loosely by DFT, which in a few left the potential's cell as it was.", "The states at the Fermi level are averaged over about 0.1 eV.", "A label such as La1 counts that element's sites, in the structure's order.", "The formation energy is relative to double hcp La, hcp Mg and tetragonal In.", "Our list of phases has no other structure of this formula, so none was compared.", "r²SCAN can give a metal moments that are too large, or that the real one lacks, and can choose the wrong order."], "caution": "Some of these results are doubtful; see the notes after them.", "structure": {"cell": {"a": 11.914, "b": 4.529, "c": 7.724, "beta": 108.92}, "sites": [["La", "4i", 0.3458, 0, 0.6702], ["La", "4i", 0.3485, 0, 0.1756], ["Mg", "2a", 0, 0, 0], ["In", "2c", 0, 0, 0.5]], "relaxed_in": "r²SCAN", "before_relaxation": {"source": "a calculated one from the Alexandria database", "space_group": "C2/m", "cell": {"a": 11.419, "b": 4.769, "c": 7.388, "beta": 108.54}, "sites": [["La", "4i", 0.3429, 0, 0.6725], ["La", "4i", 0.3493, 0, 0.1742], ["Mg", "2a", 0, 0, 0], ["In", "2c", 0, 0, 0.5]]}}, "values": {"formation_energy_eV_per_atom": -0.26, "energy_above_hull_meV_per_atom": 43, "cohesive_energy_eV_per_atom": 3.57, "band_gap_eV": 0.0, "states_at_fermi_level_per_eV_per_atom": 0.89, "unenhanced_sommerfeld_coefficient_mJ_per_K2_per_mol_of_atoms": 2.09, "density_g_per_cm3": 5.85, "volume_Å3_per_atom": 32.85, "magnetic_order": "ferrimagnetic", "kind_of_order_is_decided_in_this_method": false, "net_moment_μB_per_formula_unit": 0.11, "dimensions_of_bonding": 3, "is_polar": false, "nearest_neighbours_Å": {"La–In": 3.42, "La–Mg": 3.44}, "neighbours": {"La1": "3 In (2 at 3.43 and 1 at 3.90 Å), 7 La at 3.44 to 3.89 Å and 2 Mg at 3.46 Å [cuboctahedron]", "La2": "2 In at 3.42 Å, 3 Mg (2 at 3.44 and 1 at 3.93 Å) and 7 La at 3.44 to 3.89 Å [cuboctahedron]", "Mg": "10 La (4 at 3.44, 4 at 3.46 and 2 at 3.93 Å) and 2 In at 3.86 Å [cuboctahedron]", "In": "10 La (4 at 3.42, 4 at 3.43 and 2 at 3.90 Å) and 2 Mg at 3.86 Å [cuboctahedron]"}, "lowest_mixture_of_other_formulas": [{"formula": "La3In", "space_group": "P6_3/mmc", "share_of_atoms": 0.667, "formation_energy_eV_per_atom": -0.392, "structure_is_by_analogy": true}, {"formula": "LaMg", "space_group": "Pm-3m", "share_of_atoms": 0.333, "formation_energy_eV_per_atom": -0.125, "structure_is_from": "the Materials Project"}], "energy_above_that_mixture_meV_per_atom": 43}, "notes_on_the_results": {"notes": ["The La₃In in the mixture lies 6 meV per atom below a measured form, which is in space group Pm-3m (COD 1538828).", "The magnetic order is undecided, since a rougher run with opposed spins, which are slight within the atomic spheres, ended near or below parallel spins and wasn't followed up."]}, "run_times": {"relaxation_and_ground_state": ["The learned potential PET-MAD, first guess at the structure, which DFT may not use (6 atoms): 13 s on 4 vCPUs (AMD EPYC).", "r²SCAN single point, 10 runs (6 atoms): from 12 s (200 k-points, light settings) to 1.8 min (200 k-points, spin-polarised, light settings) on 4 vCPUs (AMD EPYC), summing to 7.1 min.", "r²SCAN single point, 26 runs (spin-polarised): from 17 s (12 atoms, 96 k-points, light settings) to 59 s (6 atoms, 540 k-points) on 16 vCPUs (AMD EPYC), summing to 13 min.", "r²SCAN relaxation, 5 runs (spin-polarised): from 19 s (6 atoms, 240 k-points, 2 steps) to 54 s (6 atoms, 240 k-points, 5 steps) on 16 vCPUs (AMD EPYC), summing to 3.5 min.", "r²SCAN single point with band energies (6 atoms, 540 k-points, bands at 325 k-points, spin-polarised): 49 s on 16 vCPUs (AMD EPYC).", "Together these used 5.0 vCPU-hours."]}}